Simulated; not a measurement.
{"material": "amorphous SiO₂/largely crystalline HfO₂ with an oxide layer of 50% Mg and 50% V, at 3.6×10¹⁴ cations/cm²", "family": "thinner and thicker dipole layers between amorphous silica and largely crystalline hafnia", "design": {"dopant": "V", "codopant": "Mg", "share": 50, "cations": 4}, "added_cations_1e14_per_cm2": {"Mg": 1.81, "V": 1.81}, "method": "Learned potentials made this structure. NEP89 quenched the two films, and PET-MAD relaxed them, and then, with every mass set to 25 u, melted the middle of the stack at 5000 K, held it at 3200 K for 4.5 ps, cooled it to 1400 K in 9 ps and then to 100 K, and relaxed it. r²SCAN at 500 eV (PAW, Γ point, dipole correction) then relaxed it for up to 12 steps, towards 0.12 eV/Å. Atoms tagged 0 stayed where the potentials put them, and those tagged 2 moved as one body. The undoped stacks' and crystalline oxides' values were calculated beforehand in the DFT code, with the same PAW files. A threshold shift is the vacuum step of a blank, which is the same stack with a layer of HfO₂, less this stack's. The blank's layer has as many cations as this one. What HSE06 adds to the blank is taken from a blank with eight. No cell was tested for whether bonds still join the silica to the hafnia.", "check_against_measurements": "At this dose the method failed its check. With La, Al and Y, mean shifts from the blank were 0.165 V off, where predicting no shift gives 0.166, though the three came out in the measured order. From the stack with no layer, which wasn't the check's zero, they were 0.05 V off. The measured values were interpolated or scaled from other doses, and the other elements and quantities are unchecked at this one. Measured with Mg alone, in other stacks: −0.2 V (Ritzenthaler et al., ICICDT 2015) and −0.5 V (Sato et al., VLSI Symposium 2008), both at unknown doses. No measured shift was compared for V.", "limits": "There is no silicon channel, gate metal or fixed charge, and the layer was put at the interface by hand. The potentials have no explicit long-range electrostatics. PET-MAD's energies favour large dipoles more than r²SCAN's do, so it probably exaggerates differences between layers. The slab's free faces can set its gap. The melt's height is fixed by an assumed volume for each oxide, which the added thickness mostly repeats.", "note": "This is one small glass. Its step scatters from glass to glass by 0.6 to 1.2 V, depending on the layer, so only the mean of many is a prediction. A state's shares are as the DFT code divides it among the atoms, and another division would give other shares.", "zero_of_the_shifts": "The blank only adds HfO₂ to HfO₂, which should shift nothing, yet its vacuum step lies 0.21 ± 0.05 V from that of the stack with no layer, for an unknown cause. So the zero of these shifts is unsure by about that much, and those from the blank were mostly more negative than the measured ones. This layer's mean shift is negative from the blank and positive from the stack with no layer, so the calculation doesn't show which way it moves a threshold.", "threshold_shift_of_all_cells_V": {"mean": -0.188, "standard_error": 0.069, "cells": 125, "mean_from_the_stack_with_no_layer": 0.022}, "r2SCAN": {"vacuum_step_hafnia_less_silica_eV": -2.426, "slab_gap_eV": 1.621, "highest_filled_state_shares": {"O": 0.95, "Si": 0.03, "Hf": 0.01, "V": 0.0, "Mg": 0.01}, "lowest_empty_state_shares": {"O": 0.26, "Si": 0.01, "Hf": 0.02, "V": 0.71, "Mg": 0.0}, "threshold_shift_V": 0.055, "largest_force_left_eV_per_angstrom": 0.074, "dopants": {"Mg": {"effective_coordination_number": 4.23, "oxygen_bond_angstrom": 2.04, "share_of_its_oxygens_on_Si": 0.56, "share_of_its_oxygens_on_Hf": 0.67}, "V": {"effective_coordination_number": 3.9, "oxygen_bond_angstrom": 1.709, "share_of_its_oxygens_on_Si": 0.43, "share_of_its_oxygens_on_Hf": 0.43}}, "Si_O_Si_bridges": 38, "oxygens_on_one_Si": 20, "O_O_bonds": 0}, "structure_from_the_learned_potentials": {"cell_angstrom": [10.5, 10.5, 28.0], "elements": "O O Si O Si Si Si O O O O Si O O O O O O O Si O Si O Si O Si Si O O Si O Si O O O O O Si O O Si O Si Si O O Si O O O O Si Si O O O Si O Si O O O O O O O O Si O Si Si O O O O O Hf O O Hf Hf Hf O O Hf O O O O O Hf O O Hf Hf Hf Hf O O O O O Hf O Hf O O O Hf O O O O O O O Hf Hf Hf Hf Hf O Hf Hf O O O O O O Hf O O Hf O O O Hf O O Hf O O O O V Mg O O Mg O V O O O", "tags": "10101110010010010110101010010010010000111011101000000100111001110110001011212111111121122221121212111121122121122222111111212111111121111221111111111111111", "positions_angstrom": [[3.553, 1.393, 9.885], [4.858, 1.587, 7.514], [5.176, 7.158, 9.306], [4.294, 5.002, 6.592], [3.483, 5.217, 15.922], [5.773, 3.778, 11.766], [0.538, 0.288, 12.53], [9.667, 4.363, 5.997], [8.791, 8.791, 8.14], [9.498, 0.763, 12.173], [9.619, 6.216, 7.66], [8.195, 3.984, 6.618], [4.296, 7.096, 10.729], [8.882, 0.385, 5.046], [7.023, 5.058, 6.261], [9.52, 4.471, 10.448], [2.601, 3.229, 5.781], [3.874, 9.73, 11.71], [6.801, 4.34, 10.574], [2.325, 1.642, 5.882], [10.495, 3.546, 12.764], [7.65, 1.052, 5.891], [3.582, 7.443, 13.017], [9.894, 7.629, 8.396], [6.01, 8.388, 12.28], [5.708, 5.776, 6.849], [1.197, 8.036, 6.121], [1.063, 5.805, 11.763], [0.794, 8.129, 7.718], [0.125, 5.529, 6.566], [6.278, 8.286, 9.701], [8.999, 10.402, 8.146], [2.305, 1.253, 7.485], [4.193, 6.586, 15.322], [0.942, 1.291, 5.139], [7.701, 0.554, 7.443], [5.988, 5.991, 8.437], [3.509, 1.893, 8.391], [9.852, 9.868, 17.163], [8.424, 8.273, 11.398], [3.36, 7.854, 14.604], [0.524, 9.231, 5.268], [7.003, 8.852, 11.073], [4.452, 8.276, 11.914], [2.139, 5.772, 16.562], [8.339, 3.732, 8.214], [2.886, 2.621, 14.989], [3.242, 3.494, 8.401], [4.696, 9.592, 6.957], [5.389, 7.23, 6.188], [7.774, 2.646, 5.838], [4.857, 0.524, 6.256], [4.173, 8.086, 6.865], [9.229, 5.884, 12.671], [3.883, 7.493, 8.359], [3.593, 0.827, 5.273], [8.164, 3.758, 9.857], [1.944, 9.712, 16.607], [10.219, 4.886, 11.836], [1.544, 5.079, 7.226], [6.196, 0.616, 5.358], [8.141, 2.289, 10.479], [6.024, 2.543, 15.402], [10.283, 7.322, 9.896], [0.556, 6.672, 5.5], [9.402, 0.276, 9.638], [4.788, 4.76, 16.845], [10.387, 0.167, 5.625], [2.803, 8.039, 6.004], [2.924, 4.26, 6.996], [8.538, 0.81, 10.887], [10.269, 0.291, 7.236], [4.857, 2.684, 19.43], [8.391, 1.138, 20.121], [5.958, 4.426, 21.131], [1.214, 2.575, 15.094], [1.684, 6.173, 22.108], [4.913, 6.142, 19.629], [1.651, 1.31, 12.021], [1.531, 6.198, 18.369], [6.056, 6.483, 16.628], [3.663, 1.187, 11.854], [5.436, 2.217, 11.82], [7.14, 2.755, 18.363], [9.369, 0.924, 21.886], [9.724, 8.172, 13.858], [3.301, 2.46, 16.571], [5.957, 0.926, 21.138], [8.155, 2.674, 22.232], [3.013, 7.924, 22.069], [6.846, 6.179, 20.513], [10.196, 5.48, 18.216], [8.688, 2.511, 14.597], [1.684, 9.67, 22.111], [3.958, 7.908, 20.217], [6.847, 2.675, 20.513], [5.244, 2.445, 17.35], [8.153, 6.168, 22.228], [9.542, 2.74, 17.313], [6.718, 4.08, 13.235], [0.342, 8.011, 18.795], [5.516, 8.153, 17.351], [9.37, 4.424, 21.873], [1.776, 7.804, 14.753], [8.872, 6.589, 14.621], [3.009, 0.922, 22.059], [10.432, 2.666, 21.169], [7.807, 9.712, 18.65], [6.847, 9.676, 20.516], [8.333, 4.398, 20.056], [2.463, 6.275, 20.263], [8.152, 9.67, 22.238], [10.431, 6.172, 21.172], [10.431, 9.67, 21.181], [5.956, 7.926, 21.14], [0.644, 4.419, 22.945], [3.799, 4.436, 20.184], [3.921, 0.88, 20.276], [4.137, 9.58, 17.116], [8.619, 4.368, 17.969], [10.233, 7.725, 11.799], [7.157, 10.461, 11.002], [9.369, 7.924, 21.881], [8.946, 8.06, 18.148], [3.011, 4.426, 22.057], [7.459, 6.278, 18.191], [5.465, 0.577, 17.179], [2.453, 9.666, 20.312], [10.075, 4.812, 15.046], [4.443, 4.607, 11.847], [0.375, 9.096, 15.372], [4.943, 9.656, 19.646], [0.643, 0.924, 22.955], [9.073, 1.005, 18.174], [9.571, 7.46, 16.3], [2.981, 8.09, 18.365], [3.082, 0.622, 18.415], [1.682, 2.671, 22.106], [0.642, 7.919, 22.953], [8.35, 7.764, 20.15], [1.373, 9.776, 18.484], [2.457, 4.376, 18.676], [0.446, 1.053, 18.822], [2.544, 2.55, 20.312], [7.028, 7.02, 15.031], [10.292, 3.286, 14.454], [1.949, 2.426, 18.321], [0.82, 9.328, 11.881], [4.099, 9.153, 15.143], [3.039, 5.793, 11.821], [7.585, 4.642, 16.013], [7.214, 3.463, 14.747], [3.525, 1.692, 13.905], [0.488, 0.114, 14.16], [3.192, 4.217, 14.689]]}, "structure_after_r2SCAN": {"cell_angstrom": [10.5, 10.5, 28.0], "elements": "O O Si O Si Si Si O O O O Si O O O O O O O Si O Si O Si O Si Si O O Si O Si O O O O O Si O O Si O Si Si O O Si O O O O Si Si O O O Si O Si O O O O O O O O Si O Si Si O O O O O Hf O O Hf Hf Hf O O Hf O O O O O Hf O O Hf Hf Hf Hf O O O O O Hf O Hf O O O Hf O O O O O O O Hf Hf Hf Hf Hf O Hf Hf O O O O O O Hf O O Hf O O O Hf O O Hf O O O O V Mg O O Mg O V O O O", "tags": "10101110010010010110101010010010010000111011101000000100111001110110001011212111111121122221121212111121122121122222111111212111111121111221111111111111111", "positions_angstrom": [[3.517, 1.375, 9.887], [4.858, 1.587, 7.514], [5.17, 7.134, 9.297], [4.294, 5.002, 6.592], [3.413, 4.888, 15.891], [5.763, 3.636, 11.785], [0.526, 0.064, 12.584], [9.667, 4.363, 5.997], [8.791, 8.791, 8.14], [9.517, 0.615, 12.205], [9.619, 6.216, 7.66], [8.195, 3.984, 6.618], [4.31, 6.975, 10.713], [8.882, 0.385, 5.046], [7.023, 5.058, 6.261], [9.522, 4.356, 10.422], [2.601, 3.229, 5.781], [3.851, 9.583, 11.659], [6.785, 4.223, 10.596], [2.325, 1.642, 5.882], [10.546, 3.344, 12.704], [7.65, 1.052, 5.891], [3.558, 7.282, 12.985], [9.894, 7.629, 8.396], [5.982, 8.288, 12.317], [5.708, 5.776, 6.849], [1.197, 8.036, 6.121], [1.06, 5.645, 11.724], [0.794, 8.129, 7.718], [0.125, 5.529, 6.566], [6.25, 8.262, 9.734], [8.999, 10.402, 8.146], [2.305, 1.253, 7.485], [4.106, 6.257, 15.271], [0.942, 1.291, 5.139], [7.701, 0.554, 7.443], [5.988, 5.991, 8.437], [3.509, 1.893, 8.391], [9.75, 9.453, 17.204], [8.373, 8.077, 11.448], [3.292, 7.56, 14.586], [0.524, 9.231, 5.268], [6.996, 8.751, 11.121], [4.439, 8.143, 11.911], [2.074, 5.42, 16.562], [8.339, 3.732, 8.214], [2.833, 2.277, 14.985], [3.242, 3.494, 8.401], [4.696, 9.592, 6.957], [5.389, 7.23, 6.188], [7.774, 2.646, 5.838], [4.857, 0.524, 6.256], [4.173, 8.086, 6.865], [9.229, 5.637, 12.683], [3.883, 7.493, 8.359], [3.593, 0.827, 5.273], [8.149, 3.664, 9.853], [1.844, 9.309, 16.652], [10.24, 4.7, 11.812], [1.544, 5.079, 7.226], [6.196, 0.616, 5.358], [8.147, 2.204, 10.516], [6.038, 2.179, 15.439], [10.268, 7.299, 9.897], [0.556, 6.672, 5.5], [9.419, 0.241, 9.643], [4.711, 4.413, 16.811], [10.387, 0.167, 5.625], [2.803, 8.039, 6.004], [2.924, 4.26, 6.996], [8.565, 0.722, 10.914], [10.269, 0.291, 7.236], [4.708, 2.26, 19.441], [8.227, 0.725, 20.136], [5.803, 4.006, 21.144], [1.158, 2.262, 15.06], [1.528, 5.753, 22.121], [4.765, 5.724, 19.651], [1.639, 1.098, 12.088], [1.421, 5.784, 18.365], [5.965, 6.133, 16.606], [3.641, 1.032, 11.835], [5.412, 2.077, 11.823], [6.988, 2.411, 18.397], [9.213, 0.504, 21.898], [9.629, 7.906, 13.895], [3.215, 2.08, 16.571], [5.801, 0.506, 21.151], [7.999, 2.254, 22.245], [2.858, 7.504, 22.082], [6.691, 5.759, 20.526], [10.094, 5.04, 18.228], [8.691, 2.236, 14.53], [1.528, 9.25, 22.124], [3.807, 7.487, 20.24], [6.692, 2.255, 20.526], [5.158, 2.078, 17.338], [7.997, 5.748, 22.241], [9.391, 2.317, 17.351], [6.703, 3.851, 13.277], [0.208, 7.583, 18.854], [5.389, 7.754, 17.393], [9.215, 4.005, 21.886], [1.706, 7.489, 14.718], [8.811, 6.293, 14.631], [2.854, 0.502, 22.072], [10.276, 2.246, 21.182], [7.688, 9.284, 18.684], [6.691, 9.256, 20.529], [8.189, 4.002, 20.075], [2.316, 5.843, 20.278], [7.997, 9.25, 22.251], [10.276, 5.752, 21.185], [10.275, 9.25, 21.194], [5.801, 7.506, 21.152], [0.488, 3.999, 22.958], [3.655, 4.014, 20.204], [3.772, 0.469, 20.294], [4.032, 9.201, 17.168], [8.494, 3.968, 17.982], [10.192, 7.522, 11.814], [7.204, 10.35, 11.061], [9.213, 7.504, 21.894], [8.838, 7.637, 18.158], [2.856, 4.006, 22.07], [7.336, 5.874, 18.19], [5.355, 0.209, 17.231], [2.314, 9.248, 20.339], [10.061, 4.515, 15.022], [4.455, 4.494, 11.912], [0.301, 8.773, 15.375], [4.795, 9.238, 19.654], [0.488, 0.504, 22.968], [8.964, 0.58, 18.21], [9.548, 7.061, 16.326], [2.842, 7.689, 18.395], [2.936, 0.211, 18.438], [1.527, 2.251, 22.119], [0.487, 7.499, 22.966], [8.199, 7.337, 20.164], [1.237, 9.346, 18.515], [2.344, 3.959, 18.657], [0.314, 0.631, 18.884], [2.392, 2.142, 20.33], [6.979, 6.74, 15.073], [10.283, 3.022, 14.374], [1.835, 2.008, 18.321], [0.789, 9.106, 11.938], [4.021, 8.834, 15.197], [3.04, 5.664, 11.715], [7.567, 4.322, 15.99], [7.194, 3.134, 14.745], [3.53, 1.36, 13.924], [0.448, -0.171, 14.211], [3.138, 3.866, 14.683]]}, "run_times": ["melt and quench of 2 cells with the learned potential PET-MAD, 64 runs (155 atoms): 1,816 to 5,618 s each on 4 vCPUs (AMD EPYC, Intel Xeon).", "r²SCAN relaxation, 128 runs (155 atoms): 90 to 798 s each on 16 vCPUs (AMD EPYC, Intel Xeon).", "HSE06 single point, 4 runs (155 atoms): 434 to 780 s each on 16 vCPUs (AMD EPYC)."]}